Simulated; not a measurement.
{"material": "amorphous Al₀.₇Si₀.₃O₁.₂N₀.₃ on monolayer WSe₂", "family": "amorphous insulators on monolayer channels", "design": {"channel": "WSe2", "host": "Al", "guest": "Si", "share": 0.3, "nitrogen": 0.2}, "what": "one periodic stack of amorphous Al₀.₇Si₀.₃O₁.₂N₀.₃ and monolayer WSe₂, with two interfaces", "formula": "Al42W12H8N18O76Se24Si18", "method": "A stack is periodic, with one perfect trigonal prismatic sheet of 12 formula units between the two faces of a film of the insulator. The film was melted and quenched alone by the learned potential PET-MAD, with every mass set to 25 u, and four hydrogens on each face, which extra anions balance (two H₂O in an oxide). Restraints kept it within 21 Å, the anions apart, and each hydrogen on an anion near its face. That potential, with D3's dispersion, laid the sheet on the film and set the stack's height. Then r²SCAN+rVV10 relaxed its atoms for up to about eight steps at Γ, and r²SCAN at one other k-point lined up the sheet and the film's middle by the potentials at their atoms. The insulator's edges are medians over 6 cells of the glass alone, which PET-MAD quenched and r²SCAN relaxed. They are from PBE0 with 1/ε∞ of exact exchange, in one snapshot of PET-MAD's zero-point and 300 K vibrations. The sheet is cut from the 2H crystal, as r²SCAN+rVV10 relaxes that. Its edges are the free sheet's in HSE06, each moved as spin–orbit coupling moves r²SCAN's. The code is our DFT code, but for the crystal, the spin–orbit shifts and the glass's ε∞, which are VASP's.", "check_against_measurements": {"summary": "This method failed its check, against 20 barriers for holes by photoemission on MoS₂ and WS₂ of one or more layers. A change of insulator was 1.31 eV off (root mean square), where 0.5 was allowed and predicting no change gives 1.28. The values were 1.0 eV off, and the worst, one each of TiO₂ and ZnO, 2.5 eV. Three changes of channel on silica were 0.95 eV off, against 0.57. Six conduction edges by internal photoemission were from 0.4 eV too low to 1.4 eV too high. These figures are from before hydrogen was tethered to the anions in the melt. The channel's gap, which the barrier for electrons subtracts, is unchecked, as are the density, the permittivity and the bonds.", "properties": {}}, "caveats": ["The barriers rest on the dipoles of the film's faces, which the potential and the assumed amount of hydrogen set, and the standard errors leave that out. The potential feels no long-range field, and nothing keeps a film unpolarised. So a stack's barriers are for the film's middle, between faces whose own can differ by 2 eV. An insulator that is grown on a sheet may meet it quite differently, and its screening of the sheet's gap isn't included.", "A stack has a gap if r²SCAN gives it over 0.3 eV at its one k-point. The others are averaged in, and the mean is unsound if they are the majority.", "By our own rule, a cell is partly crystallised if its cations' strongest Bragg peak is over half a perfect crystal's. Glassy ones have 0.15 to 0.4 of it, and some lie between.", "The hybrid's gaps of these glasses can miss those of real films by about 2 eV either way. Silica's is 9.9 eV against a measured 8.9 (Afanas'ev and Stesmans, 2000).", "The quick quench leaves defects in some films, such as molecules of water, or silicon with under four anions."], "this_stack": {"electron_barrier_ev": 0.665, "hole_barrier_ev": 4.034, "r2scan_gap_at_one_k_point_ev": 2.298}, "mean_of_all_stacks": {"electron_barrier_ev": 1.328, "hole_barrier_ev": 3.376, "percent_with_a_gap": 93.75}, "partly_crystallised": false, "strongest_bragg_peak_of_the_cations": 0.165, "closest_pair_across_without_hydrogen": {"atoms": "Se–O", "angstrom": 3.05}, "hydrogens_on_no_anion": 0, "oxygens_with_two_or_more_hydrogens": 0, "silicons_with_under_four_anions": 0, "quench_ps": 14.1, "structure_from_learned_potential": {"lattice_angstrom": [[11.424, 0.0, 0.0], [-5.712, 9.894, 0.0], [0.0, 0.0, 26.636]], "sites_fractional": [["W", 0.1557, 0.6632, 0.0647], ["Se", 0.8225, 0.3301, 0.0029], ["Se", 0.8215, 0.3297, 0.1265], ["W", 0.3196, 0.9942, 0.065], ["Se", 0.9889, 0.6629, 0.0023], ["Se", 0.9891, 0.6636, 0.1273], ["W", 0.154, 0.1618, 0.064], ["Se", 0.8219, 0.8293, 0.0018], ["Se", 0.8216, 0.8301, 0.127], ["W", 0.3223, 0.4965, 0.0641], ["Se", 0.9883, 0.1632, 0.0015], ["Se", 0.9877, 0.1622, 0.1265], ["W", 0.4883, 0.8289, 0.0644], ["Se", 0.1554, 0.4966, 0.0021], ["Se", 0.1557, 0.4958, 0.1269], ["W", 0.4881, 0.3304, 0.065], ["Se", 0.1547, 0.9954, 0.0017], ["Se", 0.1541, 0.9963, 0.1272], ["W", 0.655, 0.6631, 0.0645], ["Se", 0.3226, 0.3293, 0.002], ["Se", 0.3196, 0.3285, 0.1262], ["W", 0.8213, 0.9958, 0.0641], ["Se", 0.489, 0.6627, 0.0015], ["Se", 0.4883, 0.6625, 0.1269], ["W", 0.6547, 0.1619, 0.0648], ["Se", 0.3217, 0.8293, 0.0021], ["Se", 0.3221, 0.829, 0.1274], ["W", 0.8223, 0.4975, 0.0649], ["Se", 0.4859, 0.1619, 0.0038], ["Se", 0.4876, 0.1625, 0.1271], ["W", 0.9884, 0.8297, 0.0646], ["Se", 0.6554, 0.4959, 0.0024], ["Se", 0.6548, 0.4968, 0.1272], ["W", 0.9893, 0.3295, 0.0645], ["Se", 0.6547, 0.9965, 0.0018], ["Se", 0.6547, 0.9955, 0.1266], ["O", 0.9858, 0.6747, 0.5244], ["Al", 0.3032, 0.9375, 0.8325], ["Si", 0.3382, 0.4141, 0.2919], ["Al", 0.777, 0.7243, 0.2954], ["Si", 0.9678, 0.8672, 0.3706], ["O", 0.7815, 0.4074, 0.4612], ["O", 0.2606, 0.4974, 0.279], ["Al", 0.8493, 0.2915, 0.461], ["O", 0.3376, 0.6276, 0.6412], ["O", 0.9579, 0.0013, 0.8337], ["Si", 0.6489, 0.9956, 0.4774], ["Al", 0.3119, 0.274, 0.74], ["O", 0.234, 0.1537, 0.4718], ["N", 0.5025, 0.7337, 0.7378], ["O", 0.6799, 0.3104, 0.6657], ["O", 0.4417, 0.402, 0.5222], ["O", 0.8774, 0.6604, 0.279], ["Al", 0.2085, 0.349, 0.3857], ["Al", 0.8224, 0.4488, 0.6973], ["O", 0.3002, 0.0034, 0.7589], ["Al", 0.2073, 0.9525, 0.3381], ["O", 0.1648, 0.3125, 0.5169], ["Al", 0.4277, 0.7698, 0.6838], ["O", 0.3186, 0.8278, 0.6994], ["O", 0.2194, 0.5107, 0.3768], ["N", 0.9452, 0.1442, 0.3196], ["Si", 0.6555, 0.3877, 0.4225], ["O", 0.131, 0.901, 0.5713], ["Si", 0.3508, 0.4246, 0.8502], ["O", 0.8708, 0.7729, 0.6001], ["O", 0.7562, 0.203, 0.3132], ["Al", 0.9768, 0.095, 0.7767], ["Al", 0.4005, 0.3072, 0.4648], ["Al", 0.177, 0.9826, 0.4476], ["O", 0.3862, 0.3742, 0.2398], ["Si", 0.5921, 0.1994, 0.8505], ["O", 0.6367, 0.5171, 0.4211], ["Al", 0.858, 0.1705, 0.2664], ["O", 0.3618, 0.4032, 0.4229], ["O", 0.7873, 0.1664, 0.7028], ["O", 0.0663, 0.8853, 0.6804], ["Si", 0.6327, 0.8864, 0.275], ["N", 0.0946, 0.1186, 0.2425], ["O", 0.9742, 0.0659, 0.5045], ["Al", 1.0, 0.6452, 0.3128], ["O", 0.4771, 0.5022, 0.3255], ["Si", 0.9547, 0.2816, 0.7093], ["O", 0.8005, 0.7981, 0.5015], ["N", 0.5851, 0.9, 0.6523], ["Al", 0.6046, 0.6312, 0.845], ["O", 0.7618, 0.4558, 0.7553], ["N", 0.7828, 0.9766, 0.7657], ["N", 0.964, 0.4735, 0.3317], ["Si", 0.8221, 0.3384, 0.348], ["Al", 0.6777, 0.8266, 0.3847], ["Al", 0.4846, 0.251, 0.6664], ["Al", 0.5108, 0.5268, 0.3881], ["O", 0.3588, 0.8304, 0.8139], ["Al", 0.3105, 0.4234, 0.5461], ["N", 0.5648, 0.8996, 0.5316], ["Si", 0.1529, 0.8008, 0.5366], ["O", 0.0989, 0.4948, 0.594], ["O", 0.9685, 0.2443, 0.7677], ["N", 0.5661, 0.5477, 0.6213], ["N", 0.2101, 0.3421, 0.8872], ["Al", 0.1697, 0.2248, 0.644], ["Si", 0.8743, 0.9261, 0.4653], ["N", 0.7526, 0.9537, 0.4376], ["O", 0.3416, 0.5915, 0.546], ["Al", 0.1372, 0.9666, 0.7381], ["O", 0.8369, 0.3928, 0.5746], ["Al", 0.3523, 0.6671, 0.3976], ["O", 0.7829, 0.962, 0.5853], ["Si", 0.2499, 0.6193, 0.5901], ["O", 0.8408, 0.2506, 0.3982], ["O", 0.3568, 0.8032, 0.3655], ["Al", 0.7366, 0.6637, 0.6446], ["Al", 0.9833, 0.8534, 0.834], ["N", 0.2295, 0.2798, 0.3282], ["Al", 0.4041, 0.5061, 0.6489], ["O", 0.2193, 0.881, 0.4843], ["Si", 0.6124, 0.4097, 0.7738], ["Al", 0.8037, 0.1004, 0.3592], ["N", 0.0794, 0.9993, 0.3348], ["Si", 0.9738, 0.3771, 0.5642], ["O", 0.8532, 0.6047, 0.6719], ["Al", 0.6792, 0.851, 0.7147], ["O", 0.3278, 0.3216, 0.8026], ["O", 0.7263, 0.0199, 0.2429], ["O", 0.9507, 0.2372, 0.5806], ["Si", 0.6402, 0.9545, 0.5907], ["O", 0.3081, 0.9523, 0.2925], ["O", 0.5957, 0.5449, 0.7809], ["Al", 0.7758, 0.8912, 0.8253], ["O", 0.3582, 0.4433, 0.7107], ["O", 0.6634, 0.254, 0.9051], ["Al", 0.5688, 0.4469, 0.5694], ["Al", 0.9085, 0.7521, 0.7127], ["O", 0.4959, 0.3144, 0.7306], ["Al", 0.4516, 0.5605, 0.7585], ["O", 0.6067, 0.7978, 0.8437], ["Al", 0.939, 0.0852, 0.5707], ["O", 0.6591, 0.1119, 0.6036], ["Si", 0.1112, 0.1935, 0.4772], ["O", 0.9992, 0.8255, 0.7685], ["O", 0.6664, 0.9337, 0.3386], ["O", 0.7989, 0.749, 0.8428], ["Al", 0.8603, 0.4962, 0.5176], ["N", 0.0001, 0.9236, 0.4329], ["O", 0.0507, 0.779, 0.3599], ["O", 0.9649, 0.312, 0.232], ["O", 0.2802, 0.376, 0.6093], ["O", 0.439, 0.0798, 0.8571], ["O", 0.2867, 0.9891, 0.3997], ["O", 0.7565, 0.1489, 0.4964], ["O", 0.9745, 0.4146, 0.504], ["Al", 0.3944, 0.7631, 0.5176], ["O", 0.9586, 0.4206, 0.6968], ["N", 0.7712, 0.7739, 0.696], ["Al", 0.623, 0.0776, 0.6722], ["O", 0.5347, 0.288, 0.5943], ["O", 0.519, 0.2658, 0.4466], ["O", 0.6949, 0.1672, 0.8198], ["O", 0.0591, 0.2567, 0.6773], ["O", 0.5364, 0.9956, 0.4409], ["O", 0.7004, 0.3618, 0.3685], ["O", 0.4553, 0.0818, 0.6723], ["O", 0.302, 0.2084, 0.6733], ["O", 0.6763, 0.7728, 0.2652], ["O", 0.5553, 0.024, 0.7389], ["O", 0.0761, 0.2379, 0.4259], ["Al", 0.3351, 0.8186, 0.2975], ["Si", 0.085, 0.1357, 0.307], ["Al", 0.1381, 0.5126, 0.3124], ["Al", 0.4478, 0.7489, 0.809], ["Al", 0.7264, 0.1024, 0.7677], ["N", 0.7993, 0.7819, 0.3603], ["Al", 0.3693, 0.8984, 0.4213], ["Al", 0.0339, 0.9086, 0.6186], ["N", 0.2587, 0.7523, 0.5607], ["O", 0.5841, 0.3244, 0.8239], ["O", 0.0611, 0.0759, 0.6085], ["O", 0.3401, 0.7386, 0.4554], ["Al", 0.8475, 0.7118, 0.5397], ["O", 0.7317, 0.5343, 0.5395], ["N", 0.3913, 0.5721, 0.8199], ["O", 0.1303, 0.1151, 0.7486], ["O", 0.4733, 0.8243, 0.2691], ["Si", 0.3986, 0.9766, 0.7219], ["O", 0.5165, 0.6836, 0.3996], ["O", 0.1413, 0.8903, 0.8524], ["O", 0.1673, 0.6752, 0.2922], ["Al", 0.6804, 0.2734, 0.6014], ["N", 0.4992, 0.4872, 0.8846], ["H", 0.4277, 0.4481, 0.2165], ["H", 0.1565, 0.0829, 0.2322], ["H", 0.1234, 0.2043, 0.2225], ["H", 0.9321, 0.3535, 0.209], ["H", 0.5992, 0.2231, 0.9323], ["H", 0.5269, 0.4253, 0.9013], ["H", 0.1204, 0.283, 0.8702], ["H", 0.1984, 0.3972, 0.9143]]}, "structure_after_r2scan": {"lattice_angstrom": [[11.424, 0.0, 0.0], [-5.712, 9.894, 0.0], [0.0, 0.0, 26.636]], "sites_fractional": [["W", 0.1246, 0.674, 0.0695], ["Se", 0.793, 0.3419, 0.0083], ["Se", 0.7917, 0.3397, 0.133], ["W", 0.2911, 0.0059, 0.0695], ["Se", 0.957, 0.6725, 0.007], ["Se", 0.9592, 0.6749, 0.1329], ["W", 0.1238, 0.1725, 0.069], ["Se", 0.7906, 0.8395, 0.0066], ["Se", 0.7911, 0.8404, 0.1323], ["W", 0.2919, 0.5072, 0.0691], ["Se", 0.9573, 0.1734, 0.0065], ["Se", 0.9564, 0.1719, 0.1318], ["W", 0.4578, 0.8397, 0.0694], ["Se", 0.1245, 0.5068, 0.0068], ["Se", 0.1263, 0.5083, 0.1321], ["W", 0.4579, 0.3402, 0.0699], ["Se", 0.1243, 0.0059, 0.0065], ["Se", 0.1245, 0.0059, 0.1318], ["W", 0.6242, 0.6734, 0.0697], ["Se", 0.2919, 0.3396, 0.0069], ["Se", 0.2892, 0.3397, 0.1315], ["W", 0.7899, 0.0061, 0.0693], ["Se", 0.4585, 0.6735, 0.0064], ["Se", 0.4577, 0.6733, 0.1325], ["W", 0.6248, 0.173, 0.07], ["Se", 0.2912, 0.8398, 0.0066], ["Se", 0.2916, 0.8398, 0.1324], ["W", 0.792, 0.5076, 0.0707], ["Se", 0.4578, 0.1735, 0.0075], ["Se", 0.4574, 0.1727, 0.1326], ["W", 0.9574, 0.8395, 0.0694], ["Se", 0.6257, 0.5067, 0.0075], ["Se", 0.624, 0.5072, 0.1329], ["W", 0.9587, 0.3403, 0.0698], ["Se", 0.6241, 0.007, 0.0066], ["Se", 0.6236, 0.0056, 0.1324], ["O", 0.9935, 0.6677, 0.5269], ["Al", 0.3077, 0.937, 0.8313], ["Si", 0.347, 0.4116, 0.2944], ["Al", 0.7812, 0.7183, 0.2936], ["Si", 0.9779, 0.8653, 0.3672], ["O", 0.7951, 0.408, 0.4596], ["O", 0.27, 0.496, 0.282], ["Al", 0.8638, 0.2911, 0.4575], ["O", 0.3467, 0.6253, 0.6384], ["O", 0.9592, 0.9952, 0.8337], ["Si", 0.664, 0.9947, 0.4745], ["Al", 0.3147, 0.271, 0.7389], ["O", 0.2449, 0.1474, 0.4702], ["N", 0.5052, 0.7294, 0.7362], ["O", 0.6861, 0.3076, 0.666], ["O", 0.4486, 0.3947, 0.5218], ["O", 0.8847, 0.6597, 0.2759], ["Al", 0.2159, 0.3497, 0.3886], ["Al", 0.8267, 0.4463, 0.698], ["O", 0.3042, 0.0001, 0.7581], ["Al", 0.2177, 0.946, 0.3348], ["O", 0.1718, 0.3026, 0.5168], ["Al", 0.4328, 0.7673, 0.6815], ["O", 0.3243, 0.8252, 0.698], ["O", 0.2299, 0.5058, 0.3878], ["N", 0.9558, 0.1452, 0.3233], ["Si", 0.6689, 0.3904, 0.4217], ["O", 0.1376, 0.8922, 0.5763], ["Si", 0.3444, 0.4253, 0.8481], ["O", 0.8745, 0.7693, 0.6006], ["O", 0.7621, 0.2103, 0.3089], ["Al", 0.98, 0.0912, 0.7774], ["Al", 0.4118, 0.3009, 0.4641], ["Al", 0.1875, 0.9757, 0.4455], ["O", 0.3768, 0.3529, 0.2427], ["Si", 0.5948, 0.1994, 0.8502], ["O", 0.6478, 0.5187, 0.4218], ["Al", 0.9188, 0.1644, 0.2578], ["O", 0.3748, 0.3962, 0.4224], ["O", 0.7933, 0.1618, 0.7018], ["O", 0.0692, 0.8817, 0.6817], ["Si", 0.6502, 0.8926, 0.2712], ["N", 0.078, 0.1444, 0.2431], ["O", 0.9856, 0.0559, 0.5042], ["Al", 0.0106, 0.646, 0.308], ["O", 0.4906, 0.4996, 0.3248], ["Si", 0.9599, 0.2785, 0.7093], ["O", 0.8181, 0.79, 0.4999], ["N", 0.5899, 0.8977, 0.65], ["Al", 0.613, 0.6276, 0.8454], ["O", 0.764, 0.4565, 0.7554], ["N", 0.786, 0.973, 0.7663], ["N", 0.9732, 0.477, 0.3272], ["Si", 0.8295, 0.3431, 0.3438], ["Al", 0.6895, 0.8289, 0.3826], ["Al", 0.4892, 0.2477, 0.6661], ["Al", 0.52, 0.5256, 0.3886], ["O", 0.3689, 0.8359, 0.8109], ["Al", 0.318, 0.4193, 0.5441], ["N", 0.5708, 0.9036, 0.5287], ["Si", 0.1583, 0.7975, 0.5384], ["O", 0.1087, 0.4903, 0.5925], ["O", 0.9696, 0.2391, 0.768], ["N", 0.5727, 0.5429, 0.6209], ["N", 0.2031, 0.3357, 0.8841], ["Al", 0.1751, 0.2232, 0.6427], ["Si", 0.8853, 0.9177, 0.4638], ["N", 0.7601, 0.941, 0.439], ["O", 0.3497, 0.5882, 0.5424], ["Al", 0.1404, 0.963, 0.7389], ["O", 0.8464, 0.3877, 0.5742], ["Al", 0.3602, 0.664, 0.3955], ["O", 0.787, 0.9586, 0.5822], ["Si", 0.2594, 0.6152, 0.587], ["O", 0.8463, 0.2532, 0.3943], ["O", 0.3707, 0.7963, 0.3579], ["Al", 0.7411, 0.6605, 0.6447], ["Al", 0.987, 0.8493, 0.8352], ["N", 0.2393, 0.2785, 0.3309], ["Al", 0.4109, 0.5033, 0.6476], ["O", 0.217, 0.8782, 0.4869], ["Si", 0.6143, 0.4085, 0.7742], ["Al", 0.8007, 0.1098, 0.35], ["N", 0.0903, 0.995, 0.3295], ["Si", 0.983, 0.3717, 0.563], ["O", 0.858, 0.6021, 0.6726], ["Al", 0.6828, 0.8471, 0.7152], ["O", 0.3307, 0.3247, 0.8003], ["O", 0.7613, 0.0257, 0.2414], ["O", 0.9594, 0.2321, 0.5801], ["Si", 0.6456, 0.9538, 0.5883], ["O", 0.3178, 0.9432, 0.2898], ["O", 0.5954, 0.543, 0.7816], ["Al", 0.778, 0.8849, 0.8252], ["O", 0.3623, 0.4395, 0.7089], ["O", 0.6606, 0.2429, 0.906], ["Al", 0.5757, 0.442, 0.5689], ["Al", 0.912, 0.7484, 0.7134], ["O", 0.4997, 0.3109, 0.7309], ["Al", 0.4478, 0.5543, 0.7581], ["O", 0.6072, 0.787, 0.8409], ["Al", 0.9453, 0.0794, 0.569], ["O", 0.6667, 0.1113, 0.6027], ["Si", 0.1203, 0.1846, 0.4765], ["O", 0.001, 0.8224, 0.7694], ["O", 0.6751, 0.935, 0.3355], ["O", 0.8027, 0.7438, 0.8444], ["Al", 0.8702, 0.4911, 0.5171], ["N", 0.0119, 0.9227, 0.4289], ["O", 0.0618, 0.7773, 0.3558], ["O", 0.0029, 0.346, 0.2416], ["O", 0.2868, 0.3735, 0.6078], ["O", 0.4407, 0.0817, 0.8546], ["O", 0.2977, 0.9808, 0.3973], ["O", 0.7736, 0.1479, 0.4932], ["O", 0.9847, 0.4111, 0.5031], ["Al", 0.4008, 0.7668, 0.514], ["O", 0.9626, 0.4177, 0.6982], ["N", 0.7768, 0.773, 0.6957], ["Al", 0.6288, 0.0745, 0.6712], ["O", 0.5411, 0.2838, 0.5946], ["O", 0.5342, 0.265, 0.4458], ["O", 0.6977, 0.1703, 0.8178], ["O", 0.0663, 0.2555, 0.6776], ["O", 0.5625, 0.0029, 0.4333], ["O", 0.7124, 0.3714, 0.3664], ["O", 0.4613, 0.0795, 0.6723], ["O", 0.3065, 0.205, 0.6727], ["O", 0.6856, 0.7723, 0.2632], ["O", 0.5617, 0.0201, 0.7378], ["O", 0.0822, 0.2294, 0.4262], ["Al", 0.3429, 0.8074, 0.2901], ["Si", 0.0959, 0.1389, 0.3115], ["Al", 0.1143, 0.4886, 0.2876], ["Al", 0.4486, 0.7449, 0.8067], ["Al", 0.7322, 0.1014, 0.7675], ["N", 0.8097, 0.7815, 0.3576], ["Al", 0.3988, 0.9046, 0.411], ["Al", 0.0366, 0.9045, 0.6201], ["N", 0.267, 0.7485, 0.5591], ["O", 0.5905, 0.329, 0.8256], ["O", 0.0653, 0.0717, 0.6089], ["O", 0.3582, 0.7543, 0.4506], ["Al", 0.856, 0.7038, 0.5411], ["O", 0.7394, 0.5265, 0.5398], ["N", 0.3745, 0.5662, 0.8162], ["O", 0.1337, 0.1116, 0.7492], ["O", 0.4927, 0.8372, 0.2614], ["Si", 0.4042, 0.9727, 0.7217], ["O", 0.5275, 0.684, 0.3969], ["O", 0.146, 0.8863, 0.852], ["O", 0.1698, 0.6675, 0.2793], ["Al", 0.6889, 0.2727, 0.6015], ["N", 0.4917, 0.4891, 0.8835], ["H", 0.4623, 0.4102, 0.2265], ["H", 0.0664, 0.0613, 0.2248], ["H", 0.1607, 0.2242, 0.2269], ["H", 0.9586, 0.3713, 0.2166], ["H", 0.5936, 0.2189, 0.932], ["H", 0.5118, 0.4267, 0.9039], ["H", 0.1124, 0.297, 0.867], ["H", 0.1998, 0.3795, 0.9166]]}, "definitions": "The barrier for holes is the channel's valence edge less the insulator's, and that for electrons is the insulator's conduction edge less the channel's. By our own rule, the glass's valence edge passes over one filled level for every 20 anions, which in oxides usually puts it 0.2 to 0.7 eV under the highest, and with nitrogen can put it further. Its conduction edge passes over up to as many empty levels that are spread over fewer than ten atoms.", "run_times": ["r²SCAN and HSE06 on the channel in our DFT code, 2 runs (3 to 12 atoms): 24 to 45 s each on 16 vCPUs (AMD EPYC, Intel Xeon).", "melt, quench and vibrations of the glass with PET-MAD, 6 runs (125 atoms): 2,406 to 3,298 s each on 4 vCPUs (AMD EPYC).", "r²SCAN relaxation of the glass in our DFT code, 6 runs (125 atoms): 117 to 375 s each on 16 vCPUs (AMD EPYC, Intel Xeon).", "levels of the glass in our DFT code, once with HSE06 and twice with dielectric-dependent PBE0, 6 runs (125 atoms): 243 to 320 s each on 16 vCPUs (AMD EPYC, Intel Xeon).", "melt and quench of the film with PET-MAD, 16 runs (162 atoms): 1,344 to 4,142 s each on 4 vCPUs (AMD EPYC, Intel Xeon).", "relaxation of the sheet on the film with PET-MAD and D3, 16 runs (198 atoms): 381 to 976 s each on 4 vCPUs (AMD EPYC).", "r²SCAN+rVV10 relaxation of the stack in our DFT code, 16 runs (198 atoms): 73 to 324 s each on 16 vCPUs (AMD EPYC, Intel Xeon)."]}